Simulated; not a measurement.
{"formula": "SrAgTeF", "space_group": "P4/nmm", "property": "relaxed structure and formation energy", "method": {"name": "r²SCAN", "program": "dft", "known_error": "On compounds other than oxides and halides in our tests, it missed measured formation enthalpies by 0.06 eV per atom and volumes by 1.6% on average. Its competing phases and elements may have used any of our builds. Put on one zero, their energies agreed within 0.13 meV per atom in nine of ten, but about one magnetic run in fifty ended in another state."}, "notes": ["A learned potential took the relaxation's first steps, and DFT finished it. No distortion of lower symmetry was looked for, except any that an order of spins or orbitals brings, so the crystal may be unstable against one.", "The values with spin–orbit coupling rest on a further run, with no atom moved. All the others leave it out.", "The hull is built from a list of measured and predicted phases of these elements, in the same method. Most of those were relaxed by a learned potential and then loosely by DFT, which in a few left the potential's cell as it was.", "In our tests the cohesive energies of 22 transition metals missed by 0.4 eV per atom on average, and a compound carries its elements' errors in proportion.", "Our list of phases has no other structure of this formula, so none was compared.", "r²SCAN puts Cu's and Ag's filled d levels too high, so such a compound's gap is typically 0.6 to 1.1 eV too narrow, and can close.", "With spin–orbit coupling a gap in r²SCAN is usually too narrow, so it needn't be nearer the real one than the gap without."], "values": {"formation_energy_eV_per_atom": -2.155, "energy_above_hull_meV_per_atom": 0, "cohesive_energy_eV_per_atom": 4.11, "band_gap_eV": 1.86, "gap_is_direct": true, "least_direct_gap_eV": 1.86, "density_g_per_cm3": 6.24, "volume_Å3_per_atom": 22.75, "magnetic_order": "none", "formation_energy_with_spin_orbit_eV_per_atom": -2.151, "band_gap_with_spin_orbit_eV": 1.65, "least_direct_gap_with_spin_orbit_eV": 1.65, "dimensions_of_bonding": 3, "is_polar": false, "nearest_neighbours_Å": {"Sr–F": 2.53, "Ag–Te": 2.9}, "neighbours": {"Ag": "4 Te at 2.90 Å and 4 Ag at 3.06 Å [AgTe₄ tetrahedron, angles 97 to 116°]", "Sr": "4 F at 2.53 Å and 4 Te at 3.47 Å [SrF₄Te₄ square antiprism; 1 more Te at 4.22 Å]", "Te": "4 Ag at 2.90 Å and 4 Sr at 3.47 Å", "F": "4 Sr at 2.53 Å"}, "lowest_mixture_of_other_formulas": [{"formula": "Ag2Te", "space_group": "P2_1/c", "share_of_atoms": 0.375, "formation_energy_eV_per_atom": -0.103, "structure_is_from": "our own calculations"}, {"formula": "SrF2", "space_group": "Fm-3m", "share_of_atoms": 0.375, "formation_energy_eV_per_atom": -4.24, "structure_is_from": "the Materials Project"}, {"formula": "SrTe", "space_group": "Fm-3m", "share_of_atoms": 0.25, "formation_energy_eV_per_atom": -2.041, "structure_is_from": "the Materials Project"}], "energy_above_that_mixture_meV_per_atom": -16}, "structure": {"origin_choice": 2, "cell": {"a": 4.333, "c": 9.697}, "sites": [["Ag", "2a", 0.75, 0.25, 0], ["Sr", "2c", 0.25, 0.25, 0.3657], ["Te", "2c", 0.25, 0.25, 0.8013], ["F", "2b", 0.75, 0.25, 0.5]], "relaxed_in": "r²SCAN", "before_relaxation": {"source": "a calculated one from the Materials Project", "space_group": "P4/nmm", "origin_choice": 2, "cell": {"a": 4.399, "c": 9.73}, "sites": [["Ag", "2a", 0.75, 0.25, 0], ["Sr", "2c", 0.25, 0.25, 0.364], ["Te", "2c", 0.25, 0.25, 0.8021], ["F", "2b", 0.75, 0.25, 0.5]]}}, "notes_on_the_results": {"notes": ["Through its 4 Te, Ag shares edges with 4 Ag and 4 Sr, and corners with 4 Ag (Ag–Te–Ag 97°) and 8 Sr. Through its 4 Te and 4 F, Sr shares faces with 4 Sr, edges with 4 Ag and 4 Sr, and corners with 8 Ag and 4 Sr.", "The formation energy is relative to fcc Ag, fcc Sr (ferromagnetic in r²SCAN, unlike the real metal; the moments lower that metal by about 8 meV per Sr atom), trigonal Te and F₂ molecules.", "The relaxed crystal is itself among the listed phases, one from the Materials Project, and the Materials Project or the COD lists a sample in its space group.", "No moments survive from a start with parallel spins.", "The band gap is direct, at Γ."]}, "run_times": {"relaxation_and_ground_state": ["r²SCAN single point, 3 runs (8 atoms): from 7 s (216 k-points) to 8 s (64 k-points, spin-polarised) on 4 vCPUs (AMD EPYC), summing to 22 s.", "r²SCAN relaxation (8 atoms, 64 k-points, 4 steps): 9 s on 4 vCPUs (AMD EPYC).", "r²SCAN single point with band energies, 2 runs (8 atoms, 64 k-points): 6 s (bands at 3 k-points) and 13 s (bands at 58 k-points) on 4 vCPUs (AMD EPYC).", "r²SCAN+SOC single point with band energies (8 atoms, 32 k-points, bands at 9 k-points): 18 s on 4 vCPUs (AMD EPYC).", "r²SCAN+SOC single point with band energies (8 atoms, 32 k-points, with a search for the band edges over many further k-points): 8 s on 16 vCPUs (AMD EPYC).", "Together these used 6.7 vCPU-minutes."]}}